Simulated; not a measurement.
{"formula": "LaS", "space_group": "Fm-3m", "property": "the formation energy and the cohesive energy", "method": {"name": "the RPA on formation and cohesion, starting from the crystal as relaxed in r²SCAN+rVV10", "program": "VASP 6.6.1", "as_run": ["VASP calculated the energy by the RPA, with exact exchange, on r²SCAN's orbitals, for the structure that r²SCAN+rVV10 relaxed, and moved no atom."], "by_quantity": ["formation energy: RPA"], "in_general": "Exact exchange plus correlation in the random-phase approximation (RPA), on r²SCAN's orbitals, for the relaxed crystal, its elements and most free atoms, without vibrations. It takes metals and magnets. In our tests it missed 41 measured formation enthalpies by 0.05 eV per atom on average, and r²SCAN by 0.07. Twelve light insulators' cohesive energies were 0.1 to 0.4 eV per atom below the measurements in Goldzak et al. (2022). VASP gives the exchange and correlation energies. In a second check, our DFT code repeats them for the crystal and most elements, but no free atom. Our own scripts combine and extrapolate runs with several cutoffs, k-meshes, boxes and frozen cores.", "caveats": ["The error is judged from the changes with the k-mesh and from tests against a second program. It leaves out the RPA's own error.", "The RPA's orbitals, r²SCAN's and not PBEsol's, were chosen here partly because they matched measured energies and volumes slightly better, in tests that may have included this crystal."]}, "notes": ["VASP calculated the energy by the RPA, with exact exchange, on r²SCAN's orbitals, for the structure that r²SCAN+rVV10 relaxed, and moved no atom.", "The error is judged from the changes with the k-mesh and from tests against a second program. It leaves out the RPA's own error. Between two forms of one formula the elements cancel, which usually leaves an error of 0.01 to 0.025 eV per atom. The calculations went as far as 216 k-points for LaS."], "structure": {"cell": {"a": 5.866}, "sites": [["La", "4a", 0, 0, 0], ["S", "4b", 0.5, 0.5, 0.5]], "relaxed_in": "r²SCAN+rVV10", "starting_structure": "a measured one from the Crystallography Open Database"}, "values": {"formation_energy_by_the_RPA_in_eV_per_atom": -2.31, "cohesive_energy_by_the_RPA_in_eV_per_atom": null}, "notes_on_the_results": {"notes": ["Formation energy by the RPA: −2.31 ± 0.03 eV per atom, from double hcp La (space group P6_3/mmc) and orthorhombic S₈ (space group Fddd), whose energies were found beforehand. That form of S is over our size limit for this set-up of the RPA, so its energy is taken as that of rhombohedral S₆ (space group R-3), less the 40 meV per atom by which r²SCAN+rVV10 puts that above it. Solid La and S are as r²SCAN+rVV10 relaxed them.", "r²SCAN+rVV10 itself gives a formation energy of −2.466 eV per atom.", "There is no cohesive energy by the RPA, since this set-up has no energy for a free atom of La. r²SCAN+rVV10 itself gives a cohesive energy of 6.12 eV per atom."], "on_the_method": {"uncertainty_of_the_calculation": {"formation energy": "0.03 eV per atom"}}}, "run_times": {"this_calculation": ["Choice of k-meshes: 1 s on 4 vCPUs (AMD EPYC).", "VASP, r²SCAN ground state (2 atoms, 18×18×18 k-mesh): 49 s on 16 vCPUs (AMD EPYC).", "VASP, RPA@r²SCAN total energy with its ground state (2 atoms, 32 k-points, 400 eV cutoff, all bands, 267 eV response cutoff): 2.8 min on 16 vCPUs (AMD EPYC).", "VASP, RPA@r²SCAN total energy at reduced cutoffs with its ground state, 3 runs (2 atoms, 320 eV cutoff, bands to 162 eV, 111 eV response cutoff): from 31 s (32 k-points) to 2.0 min (6×6×6 k-mesh) on 16 vCPUs (AMD EPYC), summing to 3.6 min.", "Together these used 1.9 vCPU-hours."]}}